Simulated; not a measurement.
{"title": "Diffusion of Sb through HfB₂, as an interstitial", "series": ["Guests in HfB₂, between the sites", "Sb in conducting borides, oxides and phosphides, between the sites"], "method": "Plane-wave PAW DFT in our DFT code, in a neutral periodic cell of the ideal crystal, of fixed size, at 0 K, with no zero-point energy or spin–orbit coupling. The learned potential PET-OMat-S 1.0 proposed starting structures, and gives none of the values. r²SCAN relaxed them with quicker settings: a 2×2×2 k-mesh, a smearing of 0.2 eV, coarser grids, larger cores for a host's late metals, and plane waves that fade out around 390 eV. r²SCAN's energies are single points at those structures, on a 5×5×5 mesh (interpolated from a coarser one) with that cutoff at 390 eV and a search for lower electronic and magnetic states, and are extrapolated from a smearing of 0.1 eV to none. PBEsol, RPBE and optB86b-vdW gave single points on the coarse mesh, with spin only where r²SCAN has moments and with those structures stretched to each one's own lattice, and take r²SCAN's correction for the mesh.", "search": "The potential found 32 forms and tried 170 paths between them. r²SCAN then made 38 relaxations, screened the saddles that could matter by single points, and made 29 climbing-image elastic bands, from bent starts. No saddle's vibrations were calculated. The search lets the guest push out a host atom that stays near, but adds no other defect to the ideal crystal. This is diffusion through the perfect lattice, while in a real film grain boundaries are often much faster.", "definitions": "The migration barrier is the highest saddle of the lowest path found on which the guest can travel without end, over the defect's lowest form. The highest saddle over the guest's own element is the solution energy plus the barrier. The guest comes from rhombohedral Sb. A relaxation volume is by how much the defect would swell the crystal at a fixed shape (which the bulk modulus also assumes), and directions are on the conventional cell's three axes.", "known_errors": "Interstitials' barriers in compounds haven't been checked against measurements. In tests, a final mesh 1.6 times as dense moved 9 barriers by 0.01 eV on average (0.4% of their size, and 0.03 eV at most), and 21 vacancies' formation energies by 0.03 eV on average (1.4% of their size, and 0.13 eV at most). Cells of twice the size moved 14 barriers by 0.09 eV on average (3.0% of their size, and 0.39 eV at most), and 12 vacancies' formation energies by 0.07 eV on average (2.3% of their size, and 0.29 eV at most). VASP in our DFT code's place moved 7 barriers by 0.01 eV on average (0.3% of their size, and 0.02 eV at most), and 4 vacancies' formation energies by 0.01 eV on average (0.3% of their size, and 0.02 eV at most). The search can miss a lower path or form. Of 53 routes that a test searched again, twice as hard and with other potentials, 4 ended with a saddle or a resting form over 0.1 eV lower, and 2 with one that much higher, by up to 23% of the barrier. ", "host": {"name": "HfB₂", "structure": "AlB₂ type", "space_group": "P6/mmm (191)", "r²SCAN lattice constants, Å": [3.137, 3.137, 3.479], "r²SCAN bulk modulus, GPa": 258, "supercell": "192 sites, at least 12.55 Å from their images", "formation energy, eV per atom": {"r²SCAN": -1.07, "PBEsol": -1.08, "RPBE": -0.98, "optB86b-vdW": -1.04}, "r²SCAN mean Bader charges, e": {"Hf": 1.7, "B": -0.85}, "r²SCAN chemical potentials, in eV from the pure elements'": {"Hf-rich": {"Hf": 0.0, "B": -1.6}, "B-rich": {"Hf": -3.21, "B": 0.0}}}, "values": {"migration barrier, eV": {"r²SCAN": 2.89, "PBEsol": 2.99, "RPBE": 2.64, "optB86b-vdW": 2.86}, "solution energy, eV": {"r²SCAN": 14.91, "PBEsol": 14.53, "RPBE": 14.27, "optB86b-vdW": 14.41}, "highest saddle over the guest's own element, eV": {"r²SCAN": 17.8, "PBEsol": 17.52, "RPBE": 16.91, "optB86b-vdW": 17.28}, "directions": "That barrier is for travel within the (0 0 1) plane or any equivalent.", "migration barrier in all three dimensions (an upper bound), eV": {"r²SCAN": 5.68, "PBEsol": 5.6, "RPBE": 5.41, "optB86b-vdW": 5.52}, "with the guest never resting on a host atom's site": {"lowest such form over the lowest of all, eV": {"r²SCAN": 3.64, "PBEsol": 3.82, "RPBE": 3.34, "optB86b-vdW": 3.53}, "migration barrier from that form, eV": {"r²SCAN": 2.45, "PBEsol": 2.01, "RPBE": 2.49, "optB86b-vdW": 2.27}}, "agreement": "r²SCAN, PBEsol, RPBE and optB86b-vdW put the migration barrier from 2.64 to 2.99 eV, a spread of 12% of r²SCAN's value."}, "rates": {"about": "Each is log₁₀ of a rate in s⁻¹, as ν exp(−E/kT) with that functional's energy. ν is 13 THz, the frequency in a sine-shaped well of the limiting hop's r²SCAN height, length and mass. That leaves out the entropy and the number of equivalent hops, which can add two or more decades, and an error of 0.1 eV is 0.75 decades at 400 °C.", "one interstitial's passages over the highest saddle": {"100 °C": {"r²SCAN": -25.9, "PBEsol": -27.3, "RPBE": -22.6, "optB86b-vdW": -25.5}, "400 °C": {"r²SCAN": -8.5, "PBEsol": -9.3, "RPBE": -6.7, "optB86b-vdW": -8.3}, "800 °C": {"r²SCAN": -0.5, "PBEsol": -0.9, "RPBE": 0.7, "optB86b-vdW": -0.3}}}, "the lowest form, in r²SCAN": {"form": "The guest is on a site of B, 0.13 Å from its centre. Empty or shared site: B (3.0 Å from the guest). An atom of B (2.6 Å from the guest) lies off the sites, 1.5 Å from an atom of B. An atom of B (3.4 Å from the guest) lies off the sites, 1.5 Å from an atom of B.", "guest's nearest atoms' distances, Å": {"B": [2.12, 2.15, 2.17, 2.58], "Hf": [2.63, 2.66, 2.68, 2.69, 2.7, 2.72]}, "guest's moment, μB": 0.0, "relaxation volume, Å³": 31.6, "atoms around the guest (x y z from it, Å)": "B 1.76 1.17 0.04; B -1.84 1.12 0.08; B -0.08 -2.14 0.33; B 1.53 -2.02 -0.49; Hf -1.73 -0.84 -1.79; Hf 1.59 -0.92 1.93; Hf 1.65 -0.65 -2.01; Hf -0.05 2.01 -1.78; Hf -1.69 -0.88 1.91; Hf -0.06 1.96 1.88; B -1.67 -2.70 0.09; B 3.18 0.17 0.04; B -3.24 0.09 0.07; B 1.54 2.87 0.06; B -1.65 2.84 0.07; B 1.30 -3.04 0.58"}, "the highest saddle, in r²SCAN": {"on a hop in which": "an atom of B moves 1.55 Å and an atom of B moves 1.1 Å", "guest's nearest atoms' distances, Å": {"B": [2.22, 2.26, 2.36, 2.48, 2.81], "Hf": [2.58, 2.6, 2.65, 2.7]}, "guest's moment, μB": 0.0, "relaxation volume, Å³": 37.8, "atoms around the guest (x y z from it, Å)": "B -0.67 -2.11 0.01; B -2.12 0.80 -0.05; B 2.07 -1.01 0.51; B 0.91 -2.25 0.48; Hf -0.46 1.73 1.86; Hf -0.41 1.69 -1.93; Hf 1.32 -1.22 -1.95; Hf 1.01 -1.06 2.27; B 1.17 2.56 -0.07; Hf -1.98 -1.13 -1.81; Hf -2.06 -1.09 1.76; B 3.03 -0.25 -0.43; B -1.98 2.54 -0.06; B -0.39 3.42 -0.06"}, "path": {"about": "Energies here are r²SCAN's with the quicker settings, over form A, which is the lowest with the final ones. These hops can be repeated without end, and each round advances the guest by 1.57 Å along [0 1 0] on average.", "forms": {"A": {"energy, eV": 0.0, "form": "The guest is on a site of B, 0.13 Å from its centre. Empty or shared site: B (3.0 Å from the guest). An atom of B (2.6 Å from the guest) lies off the sites, 1.5 Å from an atom of B. An atom of B (3.4 Å from the guest) lies off the sites, 1.5 Å from an atom of B."}, "B": {"energy, eV": 0.14, "form": "The guest is on a site of B, 0.08 Å from its centre. Empty or shared site: B (3.1 Å from the guest). An atom of B (3.1 Å from the guest) lies off the sites, 1.44 Å from an atom of B. An atom of B (3.2 Å from the guest) lies off the sites, 1.44 Å from an atom of B."}, "C": {"energy, eV": 0.07, "form": "The guest is on a site of B, 0.02 Å from its centre. Empty or shared site: B (1.8 Å from the guest). An atom of B (2.2 Å from the guest) lies off the sites, 1.46 Å from an atom of B. An atom of B (2.2 Å from the guest) lies off the sites, 1.46 Å from an atom of B."}, "D": {"energy, eV": 0.54, "form": "The guest is on a site of B, 0.04 Å from its centre. Empty or shared site: B (3.6 Å from the guest). An atom of B (3.1 Å from the guest) lies off the sites, 1.46 Å from an atom of B. An atom of B (4.0 Å from the guest) lies off the sites, 1.46 Å from an atom of B."}, "E": {"energy, eV": 1.37, "form": "The guest is on a site of B, 0.38 Å from its centre. Empty or shared sites: B (1.4 Å from the guest), B (2.8 Å from the guest), B (3.4 Å from the guest). An atom of B (2.3 Å from the guest) lies off the sites, 1.5 Å from an atom of B. An atom of B (3.1 Å from the guest) lies off the sites, 1.51 Å from an atom of B. An atom of B (3.3 Å from the guest) lies off the sites, 1.5 Å from an atom of B. An atom of B (3.7 Å from the guest) lies off the sites, 1.51 Å from an atom of B."}, "F": {"energy, eV": 2.34, "form": "The guest is on a site of B, 0.48 Å from its centre. Empty or shared site: B (1.3 Å from the guest). An atom of B (2.5 Å from the guest) lies off the sites, 1.47 Å from an atom of B. An atom of B (2.6 Å from the guest) lies off the sites, 1.53 Å from an atom of B."}}, "hops": [{"from": "A", "to": "B", "in which": "an atom of B moves 0.89 Å", "top, eV": 0.29}, {"from": "B", "to": "C", "in which": "an atom of B moves 1.13 Å", "top, eV": 0.77}, {"from": "C", "to": "B", "in which": "an atom of B moves 1.13 Å", "top, eV": 0.77}, {"from": "B", "to": "D", "in which": "an atom of B moves 0.79 Å", "top, eV": 0.62}, {"from": "D", "to": "E", "in which": "an atom of B moves 1.74 Å", "top, eV": 2.14}, {"from": "E", "to": "F", "in which": "an atom of B moves 1.55 Å and an atom of B moves 1.1 Å", "top, eV": 2.83}, {"from": "F", "to": "F", "in which": "the guest moves 0.85 Å, an atom of B moves 0.8 Å and an atom of B moves 0.8 Å", "top, eV": 2.83}, {"from": "F", "to": "E", "in which": "an atom of B moves 1.55 Å and an atom of B moves 1.1 Å", "top, eV": 2.83}, {"from": "E", "to": "D", "in which": "an atom of B moves 1.74 Å", "top, eV": 2.14}, {"from": "D", "to": "B", "in which": "an atom of B moves 0.79 Å", "top, eV": 0.62}, {"from": "B", "to": "B", "in which": "an atom of B moves 0.86 Å and an atom of B moves 0.86 Å", "top, eV": 0.55}, {"from": "B", "to": "A", "in which": "an atom of B moves 0.89 Å", "top, eV": 0.29}]}, "run_times": ["r²SCAN relaxation of the perfect supercell, in our DFT code (192 atoms): 156 s on 16 vCPUs (AMD EPYC).", "r²SCAN single points at the full cutoff, on the fine mesh with a search for lower electronic states, and on the coarse mesh, in our DFT code (192 atoms): 618 s on 32 vCPUs (AMD EPYC).", "single points in PBEsol, RPBE, optB86b-vdW, in our DFT code (192 atoms): 311 s on 8 vCPUs (AMD EPYC).", "relaxations of a reference crystal or molecule in each functional, in our DFT code, 8 runs (2 to 36 atoms): 8 to 56 s each on 8 vCPUs (AMD EPYC).", "a search for forms and paths with the learned potential PET-OMat-S 1.0, which only proposes structures, 2 runs (193 atoms): 9,487 to 9,590 s each on 8 vCPUs (AMD EPYC).", "a stretch of the search for the lowest path, which is many r²SCAN relaxations and elastic bands, in our DFT code (193 atoms): 1,478 s on one H100.", "r²SCAN single points at the full cutoff, on the fine mesh with a search for lower electronic states, and on the coarse mesh, in our DFT code, 7 runs (193 atoms): 42 to 53 s each on one H100.", "single points in PBEsol, RPBE, optB86b-vdW, in our DFT code (193 atoms): 61 s on one H100."]}